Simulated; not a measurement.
{"formula": "LaAlSi2", "space_group": "P-3m1", "property": "surface energy and work function", "of": {"face": "(0 0 0 1)", "termination": "Al, with Si at 0.70 Å beneath it as cut"}, "method": {"name": "r²SCAN on a slab", "program": "dft", "known_error": "In our r²SCAN tests, work functions were 0.2 eV too low on average and up to 0.7 (37 faces of 16 crystals), and five elements' mean surface energies within 21% of measurement; compounds' are untested."}, "notes": ["The surface stress is rough: in our test on one face of a metal, it went from 0.8 to 1.9 N/m with the mesh and the thickness.", "The cut breaks 13.3 Al–Si (2.55 Å) bonds per nm², besides 19.9 Al–Al (3.04 Å) contacts, for the two new faces together.", "The slab is bare and stoichiometric. A learned potential (PET-OMat) chose its cut and starting positions, from which r²SCAN relaxed it. A reconstruction may have been missed, and no other thickness was tried."], "structure": {"cell": {"a": 4.173, "c": 11.535}, "sites": [["La", "2c", 0, 0, 0.1833], ["Al", "2d", "1/3", "2/3", 0.4196], ["Si", "2d", "1/3", "2/3", 0.0052], ["Si", "2d", "1/3", "2/3", 0.641]], "relaxed_in": "r²SCAN", "starting_structure": "a measured one from the Crystallography Open Database", "slab": {"atoms": 8, "thickness_A": 11.5, "surface_cell": {"a": 4.17, "b": 4.17, "gamma": 120.0}}}, "values": {"surface_energy_J_per_m2": 0.86, "work_function_eV": 4.31, "tensile_surface_stress_averaged_over_directions_N_per_m": 0.3, "outer_atoms_move_out_from_slab_middle_A": {"Al": -0.19}}, "ground_state": {"method": "r²SCAN", "program": "dft", "energy_above_hull_meV_per_atom": 0, "magnetic_order": "none"}, "run_times": {"this_property": ["The learned potential PET-OMat, first guess at the structure, which DFT may not use (8 atoms): 9 s on 4 vCPUs (AMD EPYC).", "The learned potential PET-OMat, screening and relaxations of candidate slabs, 3 runs (at most 112 atoms): from 22 s (1 face) to 2.4 min (12 faces) on 16 vCPUs (AMD EPYC), summing to 3.3 min.", "r²SCAN relaxation in a fixed cell, 2 runs (27 k-points, cell with vacuum): 24 s (32 atoms, 5 steps) and 30 s (24 atoms, 6 steps) on 16 vCPUs (AMD EPYC).", "r²SCAN relaxation in a fixed cell (8 atoms, 81 k-points, cell with vacuum, 4 steps): 14 s on 4 vCPUs (AMD EPYC).", "r²SCAN single point, 4 runs: from 25 s (8 atoms, 1,144 k-points) to 27 s (24 atoms, 65 k-points, cell with vacuum) on 16 vCPUs (AMD EPYC), summing to 1.7 min.", "r²SCAN single point, 2 runs (8 atoms): 11 s (169 k-points, cell with vacuum) and 15 s (1,014 k-points) on 4 vCPUs (AMD EPYC).", "Together these used 98 vCPU-minutes.", "These runs were for 3 cuts of its faces together."]}}